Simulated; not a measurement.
{"formula": "CeFe3(BO3)4", "space_group": "R32", "property": "magnetic ground state among collinear orders", "method": {"name": "r²SCAN+U (U = 1 eV on Ce and 2.5 eV on Fe)", "program": "dft", "known_error": "On oxides and halides with a U in our tests, it told rightly whether a magnet has a net moment or is an antiferromagnet in 158 of 184, missed measured ordered moments by 0.3 μB on average, and gave an order to 10 of 11 that really have none."}, "notes": ["The moments are spins alone, and a site's is that within a sphere whose radius is about 0.4 of its atom's shortest bond.", "A label such as O3 counts that element's sites, in the structure's order.", "The electrons with a U may settle in several states, and this is the lowest that a search found in this cell. The moment on Ce is the spin alone, without the orbital moment, which opposes the spin and is usually larger.", "In our tests on oxides, the gap in r²SCAN with a U missed measured ones by 0.5 eV on average, and was about as often too wide as too narrow."], "caution": "Some of these results are doubtful; see the notes after them.", "values": {"magnetic_order": "antiferromagnetic", "kind_of_order_is_decided_in_this_method": true, "net_moment_μB_per_formula_unit": 0.0, "site_moments_μB": {"Ce": [0.93, -0.93], "Fe": [4.03, -4.03], "O3": [0.07, -0.07]}, "list_of_orders": [{"order": "the ground state's order (spins opposed in all of the Fe–Fe pairs at 3.20 Å, all at 4.44 Å and all of the Ce–Fe pairs at 3.81 Å)", "energy_meV_per_magnetic_atom": -16.7}, {"order": "spins opposed in all of the Fe–Fe pairs at 3.20 Å, all at 4.44 Å and none of the Ce–Fe pairs at 3.81 Å", "energy_meV_per_magnetic_atom": -13.6}, {"order": "spins opposed in all of the Fe–Fe pairs at 3.20 Å, 1/3 at 4.44 Å and 2/3 of the Ce–Fe pairs at 3.81 Å", "energy_meV_per_magnetic_atom": -13.6}, {"order": "Ce opposed to Fe (spins opposed in none of the Fe–Fe pairs at 3.20 Å, none at 4.44 Å and all of the Ce–Fe pairs at 3.81 Å)", "energy_meV_per_magnetic_atom": -3.4}, {"order": "parallel spins", "energy_meV_per_magnetic_atom": 0}]}, "structure": {"cell": {"a": 9.626, "c": 7.667}, "sites": [["Ce", "3a", 0, 0, 0], ["Fe", "9d", 0.5504, 0, 0], ["B", "3b", 0, 0, 0.5], ["B", "9e", 0.4464, 0, 0.5], ["O", "9e", 0.5897, 0, 0.5], ["O", "9e", 0.8564, 0, 0.5], ["O", "18f", 0.0257, 0.2154, 0.1865]], "relaxed_in": "r²SCAN+U (U = 1 eV on Ce and 2.5 eV on Fe)", "starting_structure": "a calculated one from the Alexandria database"}, "ground_state": {"method": "r²SCAN+U", "program": "dft", "energy_above_hull_meV_per_atom": 11}, "notes_on_the_results": {"notes": ["By their coarse meshes of k-points, the list's energies can be several meV off.", "Fe spins are opposed in all of the Fe–Fe pairs at 3.21 Å and in all at 4.43 Å. Ce spins are opposed in all of the Ce–Ce pairs at 6.12 Å and in none at 7.55 Å. The spins form alternating (001) layers, 2.6 Å apart.", "This is the lowest state found from 11 collinear starts. The list's distances and energies, per Ce or Fe atom, are from rougher runs with fewer k-points, on the structure relaxed from parallel spins. With the two compared states relaxed and with the full k-points, this state lies 17.4 meV per Ce or Fe atom below parallel spins. The list leaves out further states, from −13.4 up."]}}